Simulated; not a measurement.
{"film": "amorphous In–Ga–Zn oxide (In:Ga:Zn = 1:1:4)", "defect": "one added H", "method": "Plane-wave PAW DFT in VASP 6.6.1, with the potentials In_d, Ga_d_GW, Zn, O and H, at 450 eV, in a periodic amorphous cell of about 72 metal atoms, made self-consistent at the one k-point (¼, ¼, ¼). Each run begins with a rough one in PBEsol, which in a charged cell gives a BRMIX warning, as it starts from neutral atoms. Every run is a single point at a structure that r²SCAN relaxed in our DFT code, in a cell that a learned potential had quenched. A defect's structure is a minimum from a search about one site. It needn't be the lowest there, nor its charge the stable one. The cell has one defect for about 100 O, and a uniform background cancels any charge. Its O are matched to the perfect film's by the least movement, which also names any vacant site, and a distance from the defect is from the nearest of that site and its H. r²SCAN and LAK are meta-GGAs, and HSE06 is a screened hybrid. A quadrupole coupling, as NMR sees it, is C_Q = eQV_zz/h, where V_zz is the largest principal value in size of the electric field gradient at the nucleus, with the atoms at rest and no spin. η is that tensor's asymmetry, from 0 to 1, and near 1 the sign of C_Q means little. Q is 2.85783 for ²H, −25.58 for ¹⁷O, 772 for ¹¹⁵In, 107 for ⁷¹Ga and 122 for ⁶⁷Zn, in mb (Pyykkö, Mol. Phys. 116, 1328, 2018), the last good to 8%. The cores are frozen, so their polarisation is left out. The atoms described are any H, any hydroxyl's O, the nearest metal to any H on metal and, where electrons are trapped, the nearby metal or pair of metals whose spheres gain most s electrons in r²SCAN. Beside an H, those must also match the metals that hold the electrons in our DFT code. If that leaves no O or no metal, the most changed one is added, which is that within 4 Å whose 1s level the defect moves most, up or down. In, Ga and Zn count as bonded to O within 2.65, 2.35 and 2.5 Å, and to H within 2.45, 2.2 and 2.25, and H to O within 1.3.", "film's_making": "The film is modelled by 6 cubic, periodic and stoichiometric cells of 156 atoms, with no surface and no hydrogen of their own. A learned potential cooled each from a melt, at 10 K/ps from 1,900 to 700 K, at no pressure. 2 more of this film's cells were dropped for beginning to crystallise. r²SCAN relaxed the cells to zero pressure, though a cube keeps a shear stress of about 1 GPa, and aged them: it put a vacancy (neutral, and +2) or a proton at each O, or a hydride beside each metal atom, relaxed, undid that and relaxed again, and kept any form that was over 0.04 eV lower with no O–O or metal–metal bond. A wider search can still find lower ones. A sputtered or ALD film isn't made so, and its structure may differ.", "known_errors": "Against PySCF's r²SCAN with all electrons in 11 small molecules, the gradients at In, Ga and Zn were on average 10 to 12% too small with the usual potentials, and 2 to 4% with semicore ones, which free the next s and p shells. With either they were about 4% too small at O, and 3% too large at H. In four cells of amorphous InGaZnO₄, semicore potentials raised In's by 10%, Ga's by 9% and Zn's by 4%. No value here is corrected for that. In five defects' cells with the usual potentials, a cutoff of 600 eV or four k-points moved an element's in r²SCAN by under 1% on average. No larger cell was tried, and no second code has repeated a film.", "lab_check": "Against seven measured couplings of Zn, Ga and O in crystalline oxides and hydroxides, r²SCAN's median miss was 20%, which misses our bar of 15%, LAK's 20% and HSE06's 18%. r²SCAN's were 20 to 26% too small at three Ga, 43% at the one Zn, and up to 17% too large at three O. With semicore potentials, which we tried afterwards, its median miss was 18%. We found none at In or H, or in a film.", "series": "Quadrupole couplings: added H atoms in amorphous In–Ga–Zn oxide (In:Ga:Zn = 1:1:4)", "cell": {"name": "cell 1, site 80", "atoms_with_no_defect": "In12 Ga12 Zn48 O84", "side_Å": 12.49, "film's_density_g/cm³": 5.7}, "charge": "−1", "hydrogen_is": "H on metal", "atoms_within_4_Å_of_the_defect_or_described_below,_by_their_numbers_in_this_cell,_xyz_in_Å": "H 156: 0.00 0.00 0.00; Ga 15: -1.45 -0.58 -0.29; In 7: 1.46 0.38 1.61; Zn 60: -0.73 2.35 -0.04; O 140: -0.36 0.01 2.52; O 134: -0.85 -2.00 -1.37; O 100: -2.24 1.14 -0.66; O 86: 1.03 2.37 0.87; O 80: 2.79 -0.32 0.13; O 135: 0.56 2.26 -1.85; O 124: -2.70 -1.32 0.83; O 101: 1.62 -1.92 1.91; In 9: -0.49 -2.09 2.64; Ga 16: 0.69 1.09 -3.21; Ga 22: 2.73 -2.23 0.28; Zn 52: 2.12 2.75 -0.76; O 93: -1.00 0.32 -3.43; O 143: 2.05 -0.10 -3.11; Zn 48: 3.36 0.06 -1.67; Zn 30: -1.01 -1.65 -3.28; Zn 46: -2.44 1.49 -2.58", "about_this_form": ["This form came from a search for H on metal, which usually isn't the lowest at this charge: in r²SCAN a hydroxyl beside a metal–metal bond is often lower.", "The film doesn't go back once this defect is undone, so its changes include a lasting rearrangement."], "nuclei": [{"nucleus": "²H of atom 156", "is": "an H on metal", "neighbours_(and_how_many_O_each_metal_has)": "Ga at 1.59 Å (3 O), In at 2.21 Å (5 O); nearest O at 2.54 and 2.57 Å", "C_Q_MHz": {"r²SCAN": 0.078, "LAK": 0.081, "HSE06": 0.079}, "η": {"r²SCAN": 0.06, "LAK": 0.07, "HSE06": 0.07}}, {"nucleus": "¹⁷O of atom 140", "is": "the most changed O within 4 Å", "neighbours_(and_how_many_O_each_metal_has)": "Zn at 1.94 Å (4 O), In at 2.07 Å (5 O), In at 2.11 Å (5 O)", "from_the_defect_Å": 2.54, "in_the_perfect_film": "Ga at 1.87 Å (4 O), In at 2.12 Å (5 O), In at 2.17 Å (5 O)", "moved_from_there_Å": 1.15, "in_the_perfect_film_in_r²SCAN": {"C_Q_MHz": 3.84, "η": 0.4}, "C_Q_MHz": {"r²SCAN": 3.84, "LAK": 3.5, "HSE06": 4.09}, "η": {"r²SCAN": 0.59, "LAK": 0.67, "HSE06": 0.55}}, {"nucleus": "⁷¹Ga of atom 15", "is": "the nearest metal to an H on metal", "neighbours": "O at 1.84, 1.88 and 1.93 Å; H at 1.59 Å; nearest metal Zn at 3.02 Å", "from_the_defect_Å": 1.59, "in_the_perfect_film": "O at 1.82, 1.87, 1.87 and 1.90 Å; nearest metal Zn at 3.13 Å", "moved_from_there_Å": 0.32, "in_the_perfect_film_in_r²SCAN": {"C_Q_MHz": 7.4, "η": 0.49}, "C_Q_MHz": {"r²SCAN": 29.0, "LAK": 28.9, "HSE06": 29.6}, "η": {"r²SCAN": 0.66, "LAK": 0.66, "HSE06": 0.65}}], "other_atoms_within_4_Å": {"columns": "the atom (and its neighbours), its distance from the defect in Å, C_Q in MHz in the perfect film in r²SCAN, the same here in r²SCAN, LAK and HSE06, and η here in r²SCAN", "rows": ["In 7 (5 O and 1 H, was 5 O) 2.21 -206 -204 -204 -216 0.84", "Zn 60 (5 O) 2.46 -13.9 -14.8 -15.2 -15.3 0.69", "O 134 (InGaZn) 2.57 5.23 5.27 4.92 5.50 0.30", "O 100 (GaZn3) 2.60 -2.22 -1.60 -1.54 -1.71 0.40", "O 86 (InZn3) 2.73 -1.81 -2.14 -2.09 -2.19 0.79", "O 80 (InGaZn) 2.81 4.99 4.10 3.79 4.31 0.74", "O 135 (GaZn3) 2.98 -2.26 2.42 2.23 2.55 0.82", "O 124 (In2Ga) 3.12 4.22 4.24 3.98 4.47 0.65", "O 101 (In3Ga) 3.16 -1.81 2.07 2.04 2.11 0.82", "In 9 (5 O) 3.40 210 227 224 240 0.20", "Ga 16 (4 O) 3.46 12.9 12.9 12.9 13.4 0.58", "Ga 22 (5 O) 3.54 21.6 15.2 15.3 15.8 0.55", "Zn 52 (4 O) 3.55 10.4 9.6 9.9 9.8 0.81", "O 93 (GaZn3) 3.59 1.61 -1.39 1.42 -1.48 0.97", "O 143 (InGaZn) 3.72 3.84 4.16 3.75 4.40 0.61", "Zn 48 (4 O) 3.75 16.6 15.8 15.9 -16.0 0.97", "Zn 30 (4 O) 3.81 12.7 14.3 14.3 14.8 0.58", "Zn 46 (4 O) 3.85 -18.2 -18.5 -18.7 -19.3 0.94"]}, "run_times": ["r²SCAN ground state, with core levels and field gradients, in VASP, 2 runs (156 to 157 atoms): 603 to 739 s each on 16 vCPUs (AMD EPYC).", "LAK ground state, with core levels and field gradients, in VASP (157 atoms): 682 s on 16 vCPUs (AMD EPYC).", "HSE06 ground state, with core levels and field gradients, in VASP (157 atoms): 3,108 s on 16 vCPUs (AMD EPYC)."]}